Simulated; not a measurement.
{"formula": "Rb3Bi", "space_group": "P6_3/mmc", "property": "Seebeck coefficient against doping and temperature", "of": {"carriers": "holes"}, "method": {"name": "Boltzmann equation at a constant relaxation time, on r²SCAN's bands with spin–orbit coupling and without rVV10", "program": "The DFT code and BoltzTraP2 26.3.1", "known_error": "In our tests on six undoped semimetals at 300 K, it had the wrong sign in four, and missed the measured coefficients by 9 to 177 μV/K. In later tests with the DFT code on ScAs and WSi₂, whose bands overlap by over 1 eV, it had the right signs, and missed their small coefficients by up to 7 μV/K. In our tests on 18 doped crystals with gaps under 1 eV in r²SCAN, it missed 76 measured coefficients by 24 μV/K in the median, and nine in ten by under 100. Our checks add no k-points between the lines that a note describes, so a value can occasionally be off by several times what they show, above all where many bands cross near an edge, as in a supercell."}, "notes": ["Each mass is that of one parabolic band with as many holes and the same conductivity or Seebeck coefficient. Those are of the holes alone, and count the undoped crystal's own among them.", "The values without an axis are for grains of all orientations side by side.", "While one sign of carrier conducts, the coefficient depends on how the relaxation time changes with energy, and not on its length. The second set of values has scattering in proportion to the density of states, which in doped crystals missed measurements by more, nearly always falling short, and sometimes had the wrong sign. Among undoped semimetals it had the measured sign in CoSi, NbP, NbAs, TaAs and ScAs, but on r²SCAN's bands not in Fe₂VAl.", "Doping only moves the Fermi level in the static crystal's bands, which is crude at 10²¹ per cm³. Phonon drag and polarons are left out, and whether the crystal can be so doped or so heated isn't calculated.", "The remaining notes are on the crystal's structure and ground state.", "Without spin–orbit coupling, the gap in r²SCAN+rVV10 of a compound of Pb, Bi or Po can be far wider than the real one, as it is in PbTe and Bi₂Te₃.", "With spin–orbit coupling a gap in r²SCAN+rVV10 is usually too narrow, so it needn't be nearer the real one than the gap without."], "caution": "Some of these results are doubtful; see the notes after them.", "structure": {"cell": {"a": 6.407, "c": 11.307}, "sites": [["Rb", "2b", 0, 0, 0.25], ["Rb", "4f", "1/3", "2/3", 0.5833], ["Bi", "2c", "1/3", "2/3", 0.25]], "relaxed_in": "r²SCAN+rVV10", "starting_structure": "a calculated one from the Materials Project"}, "values": {"net_doping_per_cm3": [1e+18, 1e+19, 1e+20, 1e+21], "seebeck_coefficient_microvolt_per_K": {"300 K": [-51, -35, 124, 150], "600 K": [-70, -67, -18, 141], "900 K": [-81, -81, -68, 82]}, "seebeck_coefficient_with_scattering_by_density_of_states_microvolt_per_K": {"300 K": [-15, -20, null, null], "600 K": [-21, -22, -34, null], "900 K": [-24, -25, -33, -84]}, "seebeck_coefficient_by_axis_microvolt_per_K": {"a": {"300 K": [-53, -35, 139, 161], "600 K": [-71, -68, -10, 156], "900 K": [-82, -81, -64, 99]}, "c": {"300 K": [null, null, 104, 133], "600 K": [-68, -67, -30, 112], "900 K": [-80, -80, -73, 48]}}, "conductivity_over_relaxation_time_1e18_per_ohm_m_s": {"300 K": [1.6, 1.4, 1.4, 6.3], "600 K": [3.9, 3.7, 2.8, 5.1], "900 K": [6.7, 6.5, 5.1, 5.0]}, "conductivity_over_relaxation_time_by_axis_1e18_per_ohm_m_s": {"a": {"300 K": [1.3, 1.2, 1.2, 5.8], "600 K": [3.5, 3.3, 2.5, 5.0], "900 K": [6.1, 5.9, 4.6, 4.9]}, "c": {"300 K": [null, null, 1.8, 7.3], "600 K": [4.8, 4.6, 3.4, 5.4], "900 K": [8.0, 7.7, 6.1, 5.2]}}, "undoped_seebeck_coefficient_microvolt_per_K": {"300 K": -52, "600 K": -70, "900 K": -81}, "undoped_seebeck_coefficient_with_scattering_by_density_of_states_microvolt_per_K": {"300 K": -15, "600 K": -20, "900 K": -24}, "undoped_seebeck_coefficient_by_axis_microvolt_per_K": {"a": {"300 K": -54, "600 K": -71, "900 K": -82}, "c": {"300 K": null, "600 K": -69, "900 K": -80}}, "undoped_conductivity_over_relaxation_time_1e18_per_ohm_m_s": {"300 K": 1.6, "600 K": 4.0, "900 K": 6.7}, "undoped_conductivity_over_relaxation_time_by_axis_1e18_per_ohm_m_s": {"a": {"300 K": 1.4, "600 K": 3.5, "900 K": 6.1}, "c": {"300 K": null, "600 K": 4.9, "900 K": 8.0}}, "undoped_carriers_of_each_sign_per_cm3": {"300 K": 7.3e+18, "600 K": 2.6e+19, "900 K": 5.5e+19}, "fermi_level_below_the_valence_band_top_eV": {"300 K": [-0.12, -0.11, -0.06, 0.01], "600 K": [-0.23, -0.22, -0.15, -0.03], "900 K": [-0.31, -0.31, -0.24, -0.08]}, "conductivity_mass_in_electron_masses": {"300 K": [4.1, 4.1, 4.2, 4.6], "600 K": [5.9, 5.9, 5.9, 6.4], "900 K": [7.6, 7.6, 7.6, 8.2]}, "seebeck_mass_in_electron_masses": {"300 K": [7.6, 7.6, 7.5, 6.7], "600 K": [5.0, 5.0, 4.9, 4.4], "900 K": [3.6, 3.6, 3.6, 3.2]}, "highest_power_factor_over_relaxation_time_1e10_W_per_m_K2_s": {"300 K": 14, "600 K": 10, "900 K": 3.3}, "doping_at_that_power_factor_per_cm3": {"300 K": 1e+21, "600 K": 1e+21, "900 K": 1e+21}, "seebeck_coefficient_at_that_power_factor_microvolt_per_K": {"300 K": 153, "600 K": 141, "900 K": 82}, "overlap_of_these_bands_eV": 0.01}, "ground_state": {"method": "r²SCAN+rVV10", "program": "dft", "energy_above_hull_meV_per_atom": 0, "magnetic_order": "none"}, "notes_on_the_results": {"notes": ["The undoped crystal's own electrons and holes change the coefficient by 10 μV/K or more up to 10²⁰ per cm³ at 300 K, up to 10²¹ at 600 K and up to 10²¹ at 900 K, and the second set's often at heavier doping and lower temperature too. Those values, of which some even have their sign reversed, hang on the overlap, and on giving electrons and holes the same relaxation time. r²SCAN can close a real gap. HSE06 gives these bands no gap.", "The bands have an overlap of 0.01 eV, against a gap of 0.21 eV without spin–orbit coupling. A narrow gap or an overlap can change much with the method, and these results with it.", "Within 0.3 eV of their top, the valence bands have maxima at a point near k = (0.43, 0.14, 0.5) (3 valleys) and at a point near k = (0, 0, 0.06) (one valley, 0.01 eV lower). Here k is in the reciprocal axes of the conventional cell. Valleys with a barrier of under 15 meV between them count as one. Where two bands cross, the interpolation can make the crossing look like a valley.", "The sums count the calculated bands' states within 1.2 eV of the band edges, with BoltzTraP2's limit on the Fermi function's argument (fd._FD_XMAX) set to 60. For the second set, our script finds the mean squared velocity at each energy in bins of 0.005 meV, on up to eight randomly shifted k-meshes.", "BoltzTraP2 interpolated the bands from 133 k-points that symmetry leaves distinct, and misses further points near the edges by about 3 meV. The crystal's lattice planes lie up to 11.3 Å apart, so each k-point near a band edge was put on a line of 16 across the zone, at right angles to those planes. As a check, the sums were repeated with lines of half as many, and with a Fourier series that is smoother from one line to the next, and on a coarser mesh of the interpolated bands, each time with other random shifts. That changes the given tables of Seebeck coefficients and conductivities by 5% or less, with a coefficient's size taken as at least 86 μV/K and at most 500. Any that it changes by over 5%, or doesn't give, is null, as is an axis's coefficient wherever its conductivity is. So is any mass or power factor that rests on one, or itself changes by over 10%, or whose best doping isn't settled.", "The undoped values hang on the overlap, and the coefficient above all on the assumption that electrons and holes have the same relaxation time.", "The highest power factor is sought among the dopings of 10¹⁷ to 10²¹ per cm³ that give the coefficient the carriers' own sign, and leave the Fermi level within 0.5 eV of the overlap. At 600 and 900 K it is still rising at one of those limits. At 900 K its coefficient is under 100 μV/K in size, so the carriers' own conduction of heat would leave a poor thermoelectric."]}, "run_times": {"this_property": ["r²SCAN single point, 2 runs (8 atoms): 11 s (32 k-points) and 15 s (144 k-points) on 4 vCPUs (AMD EPYC).", "r²SCAN single point with band energies, 2 runs (8 atoms, 75 k-points): 17 s (bands at 39 k-points) and 20 s (bands at 56 k-points) on 4 vCPUs (AMD EPYC).", "r²SCAN+SOC single point with band energies, 4 runs (8 atoms, 75 k-points): from 8 s (bands at 3 k-points) to 22 s (bands at 63 k-points) on 16 vCPUs (AMD EPYC), summing to 52 s.", "r²SCAN+SOC single point with band energies (8 atoms, 75 k-points, bands at 89 k-points): 3.7 min on 4 vCPUs (Intel Xeon).", "BoltzTraP2, band interpolation and Boltzmann transport, 4 runs (8 atoms, 6 bands): from 12 s to 18 s (both of those: 133 irreducible k-points) on 4 vCPUs (AMD EPYC), summing to 63 s.", "BoltzTraP2, band interpolation and search for valleys (8 atoms, 6 bands, 50 irreducible k-points): 5 s on 4 vCPUs (AMD EPYC).", "Together these used 37 vCPU-minutes."]}}